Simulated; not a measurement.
{"formula": "CsGdCdTe3", "space_group": "Cmcm", "property": "relaxed structure and formation energy", "method": {"name": "r²SCAN+rVV10", "program": "dft", "known_error": "On compounds with a large volume per atom in our tests, it missed measured formation enthalpies by 0.06 eV per atom and volumes by 1.7% on average. Its competing phases and elements may have used any of our builds. Put on one zero, their energies agreed within 0.13 meV per atom in nine of ten, but about one magnetic run in fifty ended in another state."}, "notes": ["A learned potential took the relaxation's first steps, and DFT finished it. No distortion of lower symmetry was looked for, except any that an order of spins or orbitals brings, so the crystal may be unstable against one.", "The values with spin–orbit coupling rest on a further run, with no atom moved and the spins started along c. All the others leave it out.", "The hull is built from a list of measured and predicted phases of these elements, in the same method. Most of those were relaxed by a learned potential and then loosely by DFT, which in a few left the potential's cell as it was.", "A label such as Te1 counts that element's sites, in the structure's order.", "The formation energy is relative to bcc Cs, ferromagnetic hcp Gd, hcp Cd and trigonal Te.", "Our list of phases has no other structure of this formula, so none was compared.", "Its gap is called direct or indirect in the zone of the magnetic cell, which is twice as large as the crystal's primitive cell and folds its bands.", "The gap in r²SCAN+rVV10 is typically 20 to 30% too narrow, by our tests.", "With spin–orbit coupling a gap in r²SCAN+rVV10 is usually too narrow, so it needn't be nearer the real one than the gap without.", "r²SCAN+rVV10 can choose the wrong magnetic order, or give one to a crystal that really has none."], "caution": "Some of these results are doubtful; see the notes after them.", "values": {"formation_energy_eV_per_atom": -1.295, "energy_above_hull_meV_per_atom": 0, "cohesive_energy_eV_per_atom": 3.61, "band_gap_eV": 1.82, "gap_is_direct": false, "least_direct_gap_eV": 1.85, "density_g_per_cm3": 5.83, "volume_Å3_per_atom": 37.3, "magnetic_order": "antiferromagnetic", "kind_of_order_is_decided_in_this_method": true, "net_moment_μB_per_formula_unit": 0.0, "formation_energy_with_spin_orbit_eV_per_atom": -1.289, "band_gap_with_spin_orbit_eV": 1.46, "dimensions_of_bonding": 3, "is_polar": false, "nearest_neighbours_Å": {"Cd–Te": 2.79, "Gd–Te": 3.14, "Cs–Te": 3.81}, "neighbours": {"Cs": "8 Te (2 at 3.81, 4 at 3.92 and 2 at 4.07 Å)", "Gd": "6 Te (4 at 3.14 and 2 at 3.15 Å) [GdTe₆ octahedron, angles 86 to 94°]", "Cd": "4 Te (2 at 2.79 and 2 at 2.86 Å) [CdTe₄ tetrahedron, angles 104 to 119°]", "Te1": "2 Cd at 2.86 Å, 2 Gd at 3.15 Å and 2 Cs at 3.81 Å", "Te2": "1 Cd at 2.79 Å, 2 Gd at 3.14 Å and 3 Cs (2 at 3.92 and 1 at 4.07 Å)"}, "shortest_distances_of_other_pairs_Å": {"Gd–Cd": 3.79}, "lowest_mixture_of_other_formulas": [{"formula": "CsGdTe2", "space_group": "P6_3/mmc", "share_of_atoms": 0.667, "formation_energy_eV_per_atom": -1.647, "structure_is_by_analogy": true}, {"formula": "CdTe", "space_group": "F-43m", "share_of_atoms": 0.333, "formation_energy_eV_per_atom": -0.517, "structure_is_from": "the Materials Project"}], "energy_above_that_mixture_meV_per_atom": -24}, "measured": ["Measured at an unlisted temperature: a = 4.512 Å, b = 16.783 Å and c = 11.818 Å (Liu et al., Inorganic Chemistry, 2008; COD 4304172). The relaxed volume is the same. In the measured cell, the relaxed fractional coordinates put every atom within 0.02 Å of its measured place.", "Measured: density 5.829 g/cm³ (orthorhombic, X-ray density).", "Measured: density 5.829 g/cm³ (orthorhombic, calculated from X-ray cell).", "Measured: volume 37.29 Å³/atom (293 K, diffraction)."], "structure": {"cell": {"a": 4.526, "b": 16.703, "c": 11.843}, "sites": [["Cs", "4c", 0, 0.2519, 0.25], ["Gd", "4a", 0, 0, 0], ["Cd", "4c", 0, 0.5407, 0.25], ["Te", "4c", 0, 0.9356, 0.25], ["Te", "8f", 0, 0.3743, 0.5471]], "relaxed_in": "r²SCAN+rVV10", "before_relaxation": {"source": "a measured one from the Crystallography Open Database", "space_group": "Cmcm", "cell": {"a": 4.512, "b": 16.783, "c": 11.818}, "sites": [["Cs", "4c", 0, 0.2528, 0.25], ["Gd", "4a", 0, 0, 0], ["Cd", "4c", 0, 0.5403, 0.25], ["Te", "4c", 0, 0.9359, 0.25], ["Te", "8f", 0, 0.3752, 0.5477]]}}, "notes_on_the_results": {"notes": ["Through its 6 Te, Gd shares edges with 2 Gd and 4 Cd, and corners with 2 Gd (Gd–Te–Gd 140°). Through its 4 Te, Cd shares edges with 4 Gd, and corners with 2 Cd (Cd–Te–Cd 104°). That count leaves out Cs.", "The relaxed crystal is itself among the listed phases, one from the Materials Project, and the Materials Project or the COD lists a sample in its space group.", "Its band edges weren't searched for again with spin–orbit coupling, so its gap with that may be too wide."]}, "run_times": {"relaxation_and_ground_state": ["r²SCAN+rVV10 single point, 6 runs (12 atoms, spin-polarised): from 20 s (24 k-points, light settings) to 32 s (24 k-points) on 4 vCPUs (AMD EPYC), summing to 2.6 min.", "r²SCAN+rVV10 single point, 7 runs (24 atoms, spin-polarised, light settings): from 12 s (12 k-points) to 28 s (24 k-points) on 16 vCPUs (AMD EPYC), summing to 2.1 min.", "r²SCAN+rVV10 relaxation, 3 runs (spin-polarised): from 22 s (12 atoms, 96 k-points, 2 steps) to 40 s (24 atoms, 48 k-points, 2 steps) on 16 vCPUs (AMD EPYC), summing to 85 s.", "r²SCAN+rVV10 single point with band energies, 3 runs (24 atoms, spin-polarised): from 26 s (8 k-points, bands at 10 k-points) to 85 s (48 k-points, bands at 54 k-points) on 16 vCPUs (AMD EPYC), summing to 3.0 min.", "r²SCAN+rVV10+SOC single point with band energies (24 atoms, 8 k-points, bands at 10 k-points): 12 min on 16 vCPUs (AMD EPYC).", "Together these used 5.1 vCPU-hours."]}}